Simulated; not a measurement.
{"formula": "Cd2GeSiP4", "space_group": "I-4", "property": "dielectric response", "method": {"name": "r²SCAN perturbation theory, at 0 K", "program": "dft", "known_error": "In our tests against measurements, in r²SCAN, electronic permittivities of main-group and closed-shell compounds were typically 4% too high (65 crystals), and static ones under 20 were 4% off (85, mostly measured at room temperature)."}, "notes": ["The indices and the reflectance, at normal incidence, hold well below the gap and above the vibrations, and the polarisability is by Clausius and Mossotti's relation. A single permittivity is a mean over directions, and the single index and the reflectance follow from the mean electronic permittivity. The principal indices are listed lowest first, and the birefringence is their spread.", "Tensors have x along a and y in the plane of a and b, and a Born tensor is that of the atom at its site's listed position, with a row for each direction of the field. An element's sites are numbered in the structure's order.", "The listed frequencies are harmonic, at Γ and transverse, with each degenerate set given once. Stability away from Γ wasn't calculated.", "The static permittivity is for a cell that keeps its shape, so it leaves out any part from a piezoelectric strain.", "The remaining notes are on the crystal's structure and ground state.", "The gap in r²SCAN is typically 20 to 30% too narrow, by our tests."], "structure": {"cell": {"a": 5.73, "c": 10.643}, "sites": [["Cd", "2a", 0, 0, 0], ["Cd", "2c", 0, 0.5, 0.25], ["Ge", "2b", 0, 0, 0.5], ["Si", "2d", 0, 0.5, 0.75], ["P", "8g", 0.2101, 0.256, 0.628]], "relaxed_in": "r²SCAN", "starting_structure": "a calculated one from the Open Quantum Materials Database"}, "values": {"static_permittivity": 12.7, "electronic_permittivity": 10.2, "ionic_permittivity": 2.48, "refractive_index": 3.19, "principal_refractive_indices": [3.188, 3.198, 3.198], "birefringence": 0.011, "reflectance_below_the_gap": 0.274, "electronic_polarisability_Å3_per_formula_unit": 31.5, "static_permittivity_tensor": [[12.8, 0, 0], [0, 12.8, 0], [0, 0, 12.5]], "electronic_permittivity_tensor": [[10.2, 0, 0], [0, 10.2, 0], [0, 0, 10.2]], "born_charges_e": [{"site": "Cd1", "mean": 2.04, "tensor": [[2.16, 0, 0], [0, 2.16, 0], [0, 0, 1.79]]}, {"site": "Cd2", "mean": 2.0, "tensor": [[2.19, 0, 0], [0, 2.19, 0], [0, 0, 1.6]]}, {"site": "Ge", "mean": 2.34, "tensor": [[2.25, -0.09, 0], [0.09, 2.25, 0], [0, 0, 2.51]]}, {"site": "Si", "mean": 2.28, "tensor": [[2.23, 0.32, 0], [-0.32, 2.23, 0], [0, 0, 2.38]]}, {"site": "P", "mean": -2.16, "tensor": [[-2.15, 0.05, 0.19], [0.17, -2.26, -0.3], [0.22, -0.16, -2.07]]}], "infrared_active_frequencies_cm-1": [67, 86, 98, 132, 215, 261, 281, 301, 359, 372, 461, 463], "permittivity_that_each_adds": [0.02, 0.0, 0.04, 0.27, 0.39, 0.3, 0.22, 0.21, 0.36, 0.02, 0.2, 0.45], "other_optical_frequencies_cm-1": [295, 316, 367], "highest_polar_longitudinal_frequency_cm-1": 480}, "ground_state": {"method": "r²SCAN", "program": "dft", "energy_above_hull_meV_per_atom": 0, "magnetic_order": "none"}, "notes_on_the_results": {"notes": ["Of the 2.48 that the ions add to the mean permittivity, 0.45 comes from the vibration at 463 cm⁻¹ (kinetic energy 56% Si and 43% P), 0.39 from that at 215 cm⁻¹ (36% P, 26% Si, 20% Ge and 18% Cd) and 0.36 from that at 359 cm⁻¹ (74% P and 23% Ge). The lowest vibration that adds 0.1 or more is at 132 cm⁻¹ (37% Ge, 36% Cd and 19% P), and adds 0.27. The polar vibrations' mean frequency, weighted by what each adds and taken over inverse squares, is 248 cm⁻¹. That leaves out those under 132 cm⁻¹, which together add only 0.07.", "The lowest optical vibration's kinetic energy is 81% Cd and 14% P, and the highest one's 56% Si and 43% P."]}, "run_times": {"this_property": ["r²SCAN DFPT Γ-point phonons, permittivity and Born charges with their ground state (8 atoms, 5×5×5 k-mesh, 6×6×6 k-mesh for the field's response in a reduced basis): 5.0 min on 16 vCPUs (AMD EPYC)."]}}